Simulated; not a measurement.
{"material": "amorphous La₃₀Zr₂₉Al₂₄Hf₁₇ oxide", "family": "optical oxide films and glasses", "design": {"base": "Al", "second": "Hf", "second_percent": 17, "third": "Zr", "third_percent": 29, "fourth": "La", "fourth_percent": 30}, "nominal_atomic_percent": {"Al": 8.79, "Hf": 6.23, "La": 10.99, "O": 63.37, "Zr": 10.62}, "method": "One cell of this glass, which learned potentials quenched from the melt and DFT then relaxed. One cell's values scatter about the glass's. Springs kept the hot anions from pairing. So fast a quench leaves more disorder than a real glass has, and the composition may really crystallise or unmix. VASP then calculated the cells in r²SCAN+rVV10 at one k-point, without spin. A cell counts as relaxed if no force is over 0.15 eV/Å. A learned potential proposes how the ions follow a strain or a field, and directions in which it slides are pinned. That can leave one cell's modulus a fifth too high. The moduli are Voigt's averages, an upper bound. Neighbours are counted within 1.32 times the cation's usual distance to its three nearest anions, and their means are over the cations. The mean bond length averages each kind of bond's median. The formation energy is from the elements' crystals and molecules, whose runs had their own cutoff and k-meshes, with no correction. The electrons' responses are plain r²SCAN's. The spectrum is of independent electrons on a finer mesh, with the empty bands raised by HSE06's shift. Tauc's line is fitted where α is 30,000 to 200,000 per cm, and no gap is given where it ends well below the cells' lowest transitions. The index is at 633 nm, from ε∞ in a finite field, with that spectrum's dispersion.", "check_against_measurements": {"summary": "Against measurements on dense films and bulk glasses of oxides and oxynitrides, this method's mean error, and its root-mean-square error in a change, were: density 1% low and 5% (45 cases); Young's modulus 18% low and 21% (29 cases); index 1% high and 3% (34 cases); dielectric constant κ 3% low and 37% (76 cases); Tauc gap 13% low and 23% (31 cases, and 1 with no value). Over amorphous materials of all sorts, they were 1% high and 2% for 50 bond lengths, and 1% high and 13% for 53 coordination numbers. No formation energy or thermal conductivity was compared.", "properties": {"density": {"bar": "met", "least_change_taken_as_resolved": "12%"}, "Young's modulus": {"bar": "missed, with an error in a change of 21% (23% among films), against a bar of 11% and 64% for predicting no change", "least_change_taken_as_resolved": "26%"}, "refractive index": {"bar": "missed, with an error in a change of 4.1% among films, against a bar of 3.5% and 19% for predicting no change", "least_change_taken_as_resolved": "7%"}, "dielectric constant κ": {"bar": "missed, with an error in a change of 37% (45% among films), against a bar of 15% and 90% for predicting no change", "least_change_taken_as_resolved": "57%"}, "Tauc gap": {"bar": "missed, with an error in a change of 23%, against a bar of 9% and 39% for predicting no change", "least_change_taken_as_resolved": "26%"}, "mean bond length": {"bar": "missed, with an error in a change of 2.7% among films, against a bar of 2% and 22% for predicting no change", "least_change_taken_as_resolved": "4%"}, "mean coordination number": {"bar": "missed, with an error in a change of 13% (15% among films), against a bar of 10% and 69% for predicting no change", "least_change_taken_as_resolved": "17%"}}}, "known_limit": "In the comparison with measurements, five of nine films with much La or Zr had a calculated κ of 1.6 to 1.8 times the measured one, though two of LaLuO₃ had a third too little. So a rise in κ that comes from adding either may not be real.", "atoms_in_the_cell": {"Al": 9, "Hf": 6, "La": 11, "O": 64, "Zr": 11}, "density_g_per_cm3": 5.834, "youngs_modulus_gpa": 109.172, "mean_coordination": 6.189, "mean_bond_length_angstrom": 2.203, "formation_energy_ev_per_atom": -3.611, "bulk_modulus_gpa": 86.733, "shear_modulus_gpa": 42.308, "failures": [], "structure_from_the_learned_potential": {"cubic_cell_side_angstrom": 11.166, "positions_angstrom": {"Al": [[0.838, 6.535, 10.151], [1.342, 9.947, 5.433], [6.292, 2.015, 3.974], [10.921, 2.283, 1.159], [5.105, 10.275, 10.928], [8.29, 10.331, 8.317], [6.512, 5.364, 7.087], [8.204, 9.045, 10.879], [5.176, 8.051, 5.62]], "Hf": [[9.578, 2.683, 4.259], [3.464, 2.81, 2.119], [1.172, 4.09, 5.408], [6.977, 4.254, 1.997], [7.171, 2.329, 7.138], [5.534, 1.965, 10.233]], "La": [[8.023, 10.524, 4.993], [3.309, 10.851, 7.934], [6.061, 7.432, 1.35], [0.952, 5.147, 1.889], [9.062, 6.595, 4.304], [4.429, 5.228, 4.427], [10.615, 9.62, 2.434], [1.217, 3.27, 9.477], [4.286, 10.246, 3.495], [10.914, 8.36, 7.748], [10.791, 0.939, 7.192]], "O": [[0.324, 2.21, 5.231], [10.749, 3.134, 2.684], [8.919, 8.805, 3.841], [2.714, 0.03, 5.206], [10.234, 4.502, 5.035], [0.467, 0.715, 1.95], [9.039, 0.837, 3.195], [1.793, 9.617, 3.518], [8.49, 10.02, 1.138], [11.072, 7.216, 3.173], [1.17, 10.282, 7.238], [8.747, 5.105, 1.801], [6.226, 1.383, 5.582], [2.28, 2.947, 3.78], [0.638, 4.547, 7.28], [11.046, 6.638, 0.456], [4.379, 7.019, 10.774], [6.394, 0.355, 11.062], [6.801, 9.512, 7.943], [9.555, 6.735, 6.631], [6.413, 5.865, 3.106], [1.09, 8.206, 5.682], [3.918, 7.651, 4.381], [6.314, 0.602, 2.918], [8.827, 1.783, 5.97], [8.667, 4.732, 9.543], [11.155, 10.899, 4.739], [1.683, 2.68, 0.826], [1.47, 9.8, 0.598], [7.98, 4.323, 6.922], [4.401, 8.595, 7.109], [9.186, 9.414, 9.517], [3.862, 3.807, 9.303], [2.299, 1.926, 7.611], [1.999, 5.312, 10.618], [6.915, 2.944, 9.155], [10.512, 3.732, 0.007], [6.035, 6.503, 5.806], [8.284, 0.947, 8.498], [7.668, 3.138, 3.676], [6.12, 6.3, 8.494], [3.078, 4.283, 6.119], [3.887, 0.569, 10.587], [4.612, 3.012, 0.464], [5.637, 3.856, 6.621], [6.051, 5.263, 0.511], [4.442, 9.433, 1.206], [6.013, 9.323, 4.765], [10.179, 2.89, 8.496], [9.548, 1.404, 0.346], [5.173, 3.173, 3.234], [1.018, 0.982, 9.89], [3.394, 4.839, 1.797], [4.069, 9.412, 9.699], [10.654, 6.237, 9.102], [5.119, 1.469, 8.151], [7.312, 2.662, 0.631], [3.1, 0.825, 2.348], [1.843, 5.544, 4.156], [6.436, 8.996, 10.596], [9.396, 10.127, 6.948], [8.236, 7.391, 0.281], [1.608, 7.973, 9.646], [2.375, 7.338, 1.789]], "Zr": [[4.092, 5.024, 11.003], [7.9, 0.755, 1.49], [9.317, 5.744, 11.114], [5.546, 8.177, 8.757], [1.415, 1.012, 3.818], [8.819, 2.683, 9.993], [2.8, 8.364, 0.139], [1.983, 0.505, 0.354], [3.929, 3.071, 7.478], [9.822, 4.991, 7.623], [1.82, 7.588, 3.855]]}}, "structure_relaxed_by_dft": {"cubic_cell_side_angstrom": 11.149, "positions_angstrom": {"Al": [[0.831, 6.533, 10.131], [1.335, 9.926, 5.415], [6.292, 2.024, 3.975], [10.907, 2.289, 1.159], [5.1, 10.278, 10.913], [8.266, 10.3, 8.304], [6.503, 5.346, 7.08], [8.192, 9.03, 10.867], [5.175, 8.037, 5.619]], "Hf": [[9.566, 2.657, 4.262], [3.466, 2.811, 2.12], [1.178, 4.064, 5.398], [6.954, 4.244, 1.993], [7.159, 2.312, 7.126], [5.502, 1.983, 10.208]], "La": [[8.028, 10.5, 4.983], [3.334, 10.821, 7.865], [6.063, 7.434, 1.378], [0.94, 5.141, 1.884], [9.012, 6.546, 4.267], [4.417, 5.212, 4.431], [10.598, 9.569, 2.415], [1.209, 3.29, 9.443], [4.29, 10.243, 3.486], [10.884, 8.337, 7.73], [10.781, 0.935, 7.206]], "O": [[0.32, 2.188, 5.227], [10.761, 3.127, 2.697], [8.876, 8.759, 3.796], [2.715, 0.023, 5.201], [10.221, 4.481, 5.049], [0.463, 0.719, 1.942], [9.022, 0.836, 3.203], [1.782, 9.605, 3.517], [8.49, 10.025, 1.124], [11.062, 7.18, 3.171], [1.175, 10.258, 7.219], [8.741, 5.086, 1.812], [6.212, 1.366, 5.572], [2.293, 2.939, 3.794], [0.646, 4.525, 7.277], [11.02, 6.657, 0.446], [4.379, 7.027, 10.739], [6.382, 0.374, 11.044], [6.788, 9.47, 7.919], [9.515, 6.723, 6.619], [6.425, 5.87, 3.107], [1.088, 8.188, 5.67], [3.923, 7.642, 4.369], [6.296, 0.618, 2.906], [8.813, 1.756, 5.958], [8.64, 4.733, 9.523], [11.128, 10.876, 4.727], [1.69, 2.688, 0.827], [1.467, 9.8, 0.579], [7.965, 4.299, 6.906], [4.381, 8.564, 7.106], [9.173, 9.38, 9.497], [3.883, 3.746, 9.326], [2.29, 1.931, 7.593], [2.004, 5.319, 10.589], [6.9, 2.942, 9.132], [10.496, 3.747, 0.018], [6.035, 6.493, 5.804], [8.262, 0.929, 8.485], [7.666, 3.142, 3.679], [6.086, 6.263, 8.494], [3.072, 4.28, 6.124], [3.88, 0.592, 10.574], [4.645, 3.032, 0.502], [5.628, 3.846, 6.591], [6.057, 5.281, 0.512], [4.448, 9.433, 1.211], [5.997, 9.321, 4.766], [10.149, 2.89, 8.474], [9.536, 1.422, 0.351], [5.178, 3.186, 3.237], [0.967, 1.013, 9.883], [3.391, 4.842, 1.802], [4.066, 9.424, 9.682], [10.644, 6.206, 9.084], [5.123, 1.46, 8.119], [7.308, 2.674, 0.625], [3.088, 0.832, 2.339], [1.85, 5.528, 4.155], [6.429, 8.997, 10.581], [9.385, 10.104, 6.94], [8.23, 7.396, 0.331], [1.605, 7.971, 9.628], [2.37, 7.34, 1.788]], "Zr": [[4.094, 5.027, 10.988], [7.879, 0.763, 1.478], [9.296, 5.734, 11.104], [5.524, 8.146, 8.764], [1.404, 1.006, 3.803], [8.797, 2.689, 9.981], [2.795, 8.358, 0.131], [1.973, 0.523, 0.337], [3.929, 3.063, 7.468], [9.808, 4.973, 7.594], [1.824, 7.568, 3.858]]}}, "run_times": ["melt and quench on the learned potential PET-MAD-S 1.6 (with VASP's single points, to correct its pressure), 6 runs (98 to 104 atoms): 3,465 to 9,200 s each on 4 vCPUs (AMD EPYC, Intel Xeon).", "r²SCAN+rVV10 relaxation in VASP, 6 runs (98 to 104 atoms): 365 to 1,263 s each on 16 vCPUs (AMD EPYC, Intel Xeon).", "r²SCAN response to a field in VASP, 4 runs (98 to 104 atoms): 1,798 to 3,236 s each on 16 vCPUs (AMD EPYC, Intel Xeon).", "r²SCAN+rVV10 force constants in VASP, 4 runs (98 to 104 atoms): 718 to 1,515 s each on 16 vCPUs (AMD EPYC, Intel Xeon).", "r²SCAN+rVV10 elastic constants in VASP, 5 runs (98 to 104 atoms): 1,269 to 2,293 s each on 16 vCPUs (AMD EPYC, Intel Xeon).", "HSE06 levels in VASP, 4 runs (98 to 104 atoms): 253 to 560 s each on 16 vCPUs (AMD EPYC, Intel Xeon).", "r²SCAN optical spectrum in VASP, 4 runs (98 to 104 atoms): 790 to 1,367 s each on 16 vCPUs (AMD EPYC, Intel Xeon).", "r²SCAN+rVV10 elastic constants in VASP, with no result: 1,083 s on 16 vCPUs (Intel Xeon)."]}